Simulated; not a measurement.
{"material": "amorphous SiO₂/largely crystalline HfO₂ with an oxide layer of 50% Gd and 50% Ge", "family": "dipole layers between amorphous silica and largely crystalline hafnia", "design": {"dopant": "Ge", "codopant": "Gd", "share": 50}, "added_cations_1e14_per_cm2": {"Gd": 3.63, "Ge": 3.63}, "method": "Learned potentials made this structure. NEP89 quenched the two films, and PET-MAD relaxed them, and then, with every mass set to 25 u, melted the middle of the stack at 5000 K, held it at 3200 K for 4.5 ps, cooled it to 1400 K in 9 ps and then to 100 K, and relaxed it. r²SCAN in VASP at 420 eV (PAW, Γ point, dipole correction) then relaxed it for up to 12 steps, towards 0.12 eV/Å. Atoms tagged 0 stayed where the potentials put them, and those tagged 2 moved as one body. A threshold shift is the vacuum step of a blank, which is the same stack with a layer of HfO₂, less this stack's. The learned potential is poor for open 4f shells, so it melted Y in place of Gd, and only the DFT relaxation tells the two apart. There Gd is trivalent, with its 4f electrons held in the core, so their levels are left out of the gap. Our DFT code has no PAW file of Eu, Gd or Yb with 4f in the core, so VASP calculated these cells. The undoped ones are our DFT code's.", "check_against_measurements": "This method missed its check: for six elements, differences between mean shifts were 0.32 V off, where 0.25 was allowed and predicting no change gives 0.44. That supports a large change's direction, and not its size. The other quantities are unchecked. Measured with Gd alone, in other stacks: about −0.35 V from a cap of unknown dose, though +0.11 V without the gate's silicon overlayer (Caraveo-Frescas et al., Applied Physics Letters, 2012). No measured shift was compared for Ge.", "limits": "There is no silicon channel, gate metal or fixed charge, and the layer was put at the interface by hand. The potentials have no explicit long-range electrostatics. PET-MAD's energies favour large dipoles more than r²SCAN's do, so it probably exaggerates differences between layers. The slab's free faces can set its gap. The melt's height is fixed by an assumed volume for each oxide, which the added thickness mostly repeats.", "note": "This is one small glass. Its step scatters from glass to glass by 0.6 to 1.2 V, depending on the layer, so only the mean of many is a prediction. A state's shares are of its weight inside VASP's PAW spheres, and another division would give other shares.", "zero_of_the_shifts": "The blank only adds HfO₂ to HfO₂, which should shift nothing, yet its vacuum step lies 0.26 ± 0.05 V from that of the stack with no layer, for an unknown cause. So the zero of these shifts is unsure by about that much, and those from the blank were mostly more negative than the measured ones.", "threshold_shift_of_all_cells_V": {"mean": -0.28, "standard_error": 0.069, "cells": 125, "mean_from_the_stack_with_no_layer": -0.024}, "r2SCAN": {"vacuum_step_hafnia_less_silica_eV": -0.729, "slab_gap_eV": 4.407, "highest_filled_state_shares": {"O": 0.92, "Si": 0.0, "Hf": 0.05, "Ge": 0.0, "Gd": 0.02}, "lowest_empty_state_shares": {"O": 0.33, "Si": 0.02, "Hf": 0.35, "Ge": 0.19, "Gd": 0.11}, "threshold_shift_V": -0.82, "largest_force_left_eV_per_angstrom": 0.115, "dopants": {"Gd": {"effective_coordination_number": 5.72, "oxygen_bond_angstrom": 2.332, "share_of_its_oxygens_on_Si": 0.25, "share_of_its_oxygens_on_Hf": 0.6}, "Ge": {"effective_coordination_number": 4.45, "oxygen_bond_angstrom": 1.8, "share_of_its_oxygens_on_Si": 0.25, "share_of_its_oxygens_on_Hf": 0.56}}, "Si_O_Si_bridges": 44, "oxygens_on_one_Si": 8, "O_O_bonds": 0}, "structure_from_the_learned_potentials": {"cell_angstrom": [10.5, 10.5, 29.0], "elements": "O O Si O O O O O O O Si O O O Si Si O O Si Si O O Si Si O O Si O Si Si O Si Si Si Si Si O Si Si O Si O Si O O O O O Si O O O O O O Si O O O O O O O Si O O Si O O O O O Hf O O Hf O O O O O Hf Hf Hf O Hf O O O O Hf O O O Hf O O Hf Hf O O O O O O O Hf O O O Hf Hf Hf O O O O O O O O Hf O O O Hf Hf Hf O Hf O Hf O O Hf O O O O Hf Hf Hf O O O Ge O O O O O Gd Gd Gd O O Ge O Ge O O Gd O Ge O O", "tags": "0101110100101101000010010111110001110000000001010000111101111101111110002112122122111122222122111122112112122111211221212211211212222112112212211111111111111111111111", "positions_angstrom": [[8.918, 8.432, 8.298], [4.232, 9.562, 15.064], [9.775, 1.052, 7.064], [7.907, 10.257, 9.908], [10.138, 9.265, 10.542], [5.725, 0.407, 10.973], [4.837, 8.443, 7.896], [9.526, 7.148, 11.994], [6.283, 1.078, 8.512], [0.777, 1.049, 6.477], [7.269, 9.612, 13.787], [5.702, 6.305, 5.468], [0.851, 0.934, 11.87], [5.06, 6.676, 9.968], [7.134, 6.383, 6.34], [0.777, 0.294, 13.389], [3.78, 4.45, 5.213], [2.109, 9.531, 5.352], [1.842, 8.138, 6.193], [5.511, 2.351, 7.866], [0.419, 9.203, 13.076], [2.535, 3.349, 7.166], [4.111, 5.93, 5.863], [8.018, 3.954, 10.385], [6.579, 3.515, 7.643], [2.208, 0.351, 14.164], [2.003, 1.796, 11.193], [2.813, 4.837, 14.518], [9.732, 8.754, 12.055], [9.309, 9.843, 9.281], [4.159, 5.885, 7.487], [8.142, 3.76, 7.365], [2.794, 3.078, 8.735], [4.604, 8.546, 13.837], [2.278, 4.67, 11.018], [10.164, 5.672, 12.134], [8.94, 2.442, 6.765], [2.239, 0.499, 6.05], [9.228, 8.556, 6.707], [8.087, 7.658, 5.938], [5.133, 6.892, 8.33], [8.111, 5.044, 6.34], [3.501, 2.99, 5.902], [4.367, 2.756, 8.935], [4.866, 2.257, 6.392], [1.915, 3.289, 11.796], [2.849, 6.98, 5.544], [4.918, 1.766, 16.316], [3.508, 9.333, 8.225], [3.264, 0.193, 7.331], [6.653, 6.576, 7.882], [2.259, 8.384, 7.762], [8.364, 9.431, 12.607], [1.13, 5.727, 11.4], [3.447, 1.159, 11.688], [4.241, 10.314, 11.154], [0.204, 7.961, 6.25], [2.269, 4.441, 9.421], [7.601, 2.356, 10.55], [10.141, 0.989, 14.258], [8.002, 9.337, 15.233], [1.714, 1.394, 16.565], [8.663, 4.085, 8.876], [6.901, 0.981, 10.024], [3.573, 9.728, 9.803], [6.589, 4.714, 10.608], [5.317, 5.556, 11.19], [2.024, 1.885, 9.565], [1.314, 6.696, 16.177], [9.102, 10.183, 6.455], [2.8, 1.732, 5.119], [9.939, 0.973, 8.684], [10.333, 8.054, 23.454], [5.138, 10.342, 20.157], [8.586, 5.191, 20.278], [6.833, 2.806, 23.456], [3.252, 2.285, 18.382], [1.586, 4.1, 23.828], [3.333, 1.331, 22.067], [10.249, 5.1, 18.28], [10.332, 9.306, 21.87], [3.333, 2.805, 23.454], [5.039, 1.253, 18.484], [0.019, 9.01, 19.698], [7.713, 8.175, 17.814], [8.71, 6.488, 18.71], [8.583, 1.661, 23.881], [3.333, 6.582, 22.069], [6.834, 6.581, 22.068], [8.582, 9.35, 23.828], [8.584, 5.469, 22.356], [8.598, 0.005, 19.933], [10.334, 6.584, 22.065], [1.582, 1.659, 23.879], [1.55, 1.148, 18.641], [3.845, 7.16, 14.095], [0.637, 9.941, 17.988], [10.319, 3.817, 19.816], [3.333, 8.055, 23.456], [5.083, 1.659, 23.88], [1.577, 10.423, 20.28], [0.866, 3.898, 15.865], [10.333, 1.332, 22.068], [8.711, 0.533, 17.212], [6.955, 2.167, 18.349], [5.084, 6.909, 23.88], [4.899, 6.017, 18.089], [6.832, 9.305, 21.872], [10.332, 4.056, 21.874], [10.343, 7.586, 18.268], [6.852, 9.006, 19.707], [6.134, 3.512, 16.129], [6.834, 8.054, 23.455], [8.589, 7.93, 20.151], [10.174, 2.172, 18.361], [5.079, 4.1, 23.829], [8.58, 4.101, 23.83], [1.598, 5.222, 20.172], [6.833, 1.332, 22.069], [5.076, 2.578, 20.124], [8.586, 6.909, 23.881], [5.083, 0.219, 22.356], [5.312, 7.76, 19.49], [1.518, 2.695, 20.061], [3.333, 4.055, 21.87], [3.31, 3.773, 19.805], [6.679, 3.86, 19.696], [1.582, 0.22, 22.353], [4.926, 5.205, 20.106], [5.083, 5.47, 22.356], [5.082, 9.349, 23.829], [8.582, 0.22, 22.355], [6.833, 4.054, 21.872], [3.343, 7.464, 18.005], [3.509, 8.864, 19.639], [1.581, 9.35, 23.826], [6.94, 5.564, 18.325], [6.286, 10.128, 17.918], [3.333, 9.304, 21.871], [10.333, 2.805, 23.456], [1.514, 6.421, 18.345], [1.582, 5.47, 22.356], [1.582, 6.909, 23.881], [5.264, 5.547, 15.934], [2.995, 4.909, 17.998], [1.17, 5.414, 15.017], [1.72, 7.878, 19.899], [3.815, 4.95, 11.384], [8.509, 2.747, 20.088], [9.142, 4.567, 11.436], [3.37, 10.266, 18.174], [2.253, 9.737, 16.196], [2.951, 3.259, 16.357], [9.892, 2.23, 15.935], [8.0, 3.288, 15.868], [6.204, 8.38, 13.683], [7.658, 9.662, 16.876], [6.478, 0.508, 13.798], [8.547, 1.431, 18.829], [10.472, 5.406, 13.717], [5.256, 3.89, 17.929], [4.508, 1.133, 14.122], [5.634, 5.756, 12.789], [4.523, 5.47, 14.227], [4.929, 3.531, 14.44], [4.161, 9.318, 12.421]]}, "structure_after_r2SCAN": {"cell_angstrom": [10.5, 10.5, 29.0], "elements": "O O Si O O O O O O O Si O O O Si Si O O Si Si O O Si Si O O Si O Si Si O Si Si Si Si Si O Si Si O Si O Si O O O O O Si O O O O O O Si O O O O O O O Si O O Si O O O O O Hf O O Hf O O O O O Hf Hf Hf O Hf O O O O Hf O O O Hf O O Hf Hf O O O O O O O Hf O O O Hf Hf Hf O O O O O O O O Hf O O O Hf Hf Hf O Hf O Hf O O Hf O O O O Hf Hf Hf O O O Ge O O O O O Gd Gd Gd O O Ge O Ge O O Gd O Ge O O", "tags": "0101110100101101000010010111110001110000000001010000111101111101111110002112122122111122222122111122112112122111211221212211211212222112112212211111111111111111111111", "positions_angstrom": [[8.918, 8.432, 8.298], [4.27, 9.592, 14.992], [9.775, 1.052, 7.064], [7.907, 10.253, 9.86], [10.18, 9.256, 10.451], [5.717, 0.41, 10.938], [4.837, 8.443, 7.896], [9.416, 7.135, 11.786], [6.283, 1.078, 8.512], [0.777, 1.049, 6.477], [7.247, 9.623, 13.58], [5.702, 6.305, 5.468], [0.861, 0.831, 11.703], [5.023, 6.677, 9.949], [7.134, 6.383, 6.34], [0.729, 0.221, 13.228], [3.78, 4.45, 5.213], [2.109, 9.531, 5.352], [1.842, 8.138, 6.193], [5.511, 2.351, 7.866], [0.329, 9.13, 12.983], [2.535, 3.349, 7.166], [4.111, 5.93, 5.863], [7.972, 3.936, 10.359], [6.579, 3.515, 7.643], [2.157, 0.23, 13.988], [1.967, 1.792, 11.115], [2.686, 4.988, 14.234], [9.677, 8.721, 11.914], [9.314, 9.855, 9.243], [4.159, 5.885, 7.487], [8.142, 3.76, 7.365], [2.794, 3.078, 8.735], [4.585, 8.605, 13.734], [2.23, 4.668, 11.005], [10.075, 5.687, 12.025], [8.94, 2.442, 6.765], [2.239, 0.499, 6.05], [9.228, 8.556, 6.707], [8.087, 7.658, 5.938], [5.133, 6.892, 8.33], [8.111, 5.044, 6.34], [3.501, 2.99, 5.902], [4.367, 2.756, 8.935], [4.866, 2.257, 6.392], [1.814, 3.273, 11.741], [2.849, 6.98, 5.544], [4.913, 1.896, 16.107], [3.508, 9.333, 8.225], [3.264, 0.193, 7.331], [6.653, 6.576, 7.882], [2.259, 8.384, 7.762], [8.302, 9.432, 12.376], [1.074, 5.725, 11.354], [3.448, 1.247, 11.595], [4.218, 10.378, 11.1], [0.204, 7.961, 6.25], [2.26, 4.443, 9.406], [7.592, 2.342, 10.543], [10.086, 1.017, 13.989], [8.046, 9.353, 14.98], [1.646, 1.536, 16.238], [8.663, 4.085, 8.876], [6.906, 0.971, 10.013], [3.542, 9.743, 9.785], [6.527, 4.673, 10.537], [5.28, 5.542, 11.133], [1.993, 1.88, 9.492], [1.249, 6.949, 15.898], [9.102, 10.183, 6.455], [2.8, 1.732, 5.119], [9.939, 0.973, 8.684], [10.208, 8.228, 23.073], [5.016, 10.486, 19.819], [8.449, 5.364, 19.912], [6.708, 2.981, 23.075], [3.175, 2.396, 18.096], [1.461, 4.274, 23.447], [3.208, 1.505, 21.686], [10.126, 5.275, 17.941], [10.206, 9.48, 21.489], [3.208, 2.979, 23.073], [4.939, 1.39, 18.187], [-0.111, 9.176, 19.351], [7.558, 8.293, 17.486], [8.576, 6.636, 18.351], [8.458, 1.835, 23.5], [3.208, 6.756, 21.688], [6.709, 6.755, 21.687], [8.456, 9.524, 23.447], [8.458, 5.643, 21.975], [8.455, 0.18, 19.567], [10.209, 6.758, 21.684], [1.457, 1.833, 23.498], [1.44, 1.311, 18.266], [3.761, 7.25, 13.888], [0.502, 10.096, 17.651], [10.205, 3.977, 19.453], [3.208, 8.23, 23.075], [4.958, 1.833, 23.499], [1.429, 10.607, 19.919], [0.805, 4.091, 15.691], [10.207, 1.507, 21.687], [8.581, 0.707, 16.855], [6.836, 2.412, 17.948], [4.958, 7.083, 23.499], [4.775, 6.197, 17.778], [6.707, 9.479, 21.491], [10.207, 4.23, 21.493], [10.214, 7.738, 17.956], [6.744, 9.157, 19.371], [6.1, 3.683, 15.978], [6.709, 8.228, 23.074], [8.456, 8.084, 19.796], [10.059, 2.332, 18.017], [4.954, 4.274, 23.448], [8.454, 4.275, 23.449], [1.458, 5.401, 19.83], [6.708, 1.506, 21.688], [5.001, 2.73, 19.807], [8.46, 7.083, 23.5], [4.958, 0.393, 21.974], [5.199, 7.924, 19.129], [1.41, 2.898, 19.644], [3.208, 4.23, 21.49], [3.242, 3.926, 19.44], [6.569, 4.034, 19.368], [1.457, 0.394, 21.972], [4.834, 5.389, 19.785], [4.958, 5.644, 21.975], [4.957, 9.524, 23.448], [8.456, 0.394, 21.974], [6.708, 4.228, 21.492], [3.206, 7.662, 17.669], [3.403, 9.024, 19.318], [1.456, 9.524, 23.446], [6.842, 5.627, 17.909], [6.218, 10.304, 17.623], [3.208, 9.478, 21.49], [10.208, 2.979, 23.075], [1.39, 6.589, 18.073], [1.457, 5.644, 21.975], [1.457, 7.083, 23.5], [5.183, 5.734, 15.722], [2.877, 5.117, 17.697], [1.089, 5.595, 14.824], [1.598, 8.065, 19.557], [3.777, 4.926, 11.37], [8.384, 2.919, 19.73], [9.08, 4.537, 11.407], [3.257, 10.408, 17.87], [2.147, 9.622, 15.992], [2.914, 3.404, 16.061], [9.834, 2.392, 15.59], [7.917, 3.463, 15.512], [6.171, 8.397, 13.519], [7.573, 9.795, 16.567], [6.46, 0.52, 13.64], [8.42, 1.616, 18.456], [10.311, 5.501, 13.617], [5.035, 4.067, 17.689], [4.476, 1.165, 14.006], [5.623, 5.811, 12.697], [4.429, 5.565, 14.051], [4.79, 3.665, 14.34], [4.111, 9.419, 12.372]]}, "run_times": ["melt and quench of 2 cells with the learned potential PET-MAD, 64 runs (166 atoms): 2,104 to 4,694 s each on 4 vCPUs (AMD EPYC, Intel Xeon).", "r²SCAN relaxation in VASP, 128 runs (166 atoms): 551 to 18,823 s each on 16 vCPUs (AMD EPYC, Intel Xeon).", "HSE06 single point in VASP, 4 runs (166 atoms): 1,430 to 2,333 s each on 16 vCPUs (AMD EPYC, Intel Xeon)."]}